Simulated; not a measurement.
{"formula": "Zn2AsPO7", "space_group": "Cm", "property": "piezoelectric response", "method": {"name": "r²SCAN, from the Berry phases and stresses of strained cells, the Born charges and the vibrations at Γ, at 0 K", "program": "dft", "known_error": "In our tests of r²SCAN on three crystals like wurtzite, d₃₃ was 2 to 20% from the measured one, and a soft crystal's coefficients, or those whose electrons' and atoms' parts largely cancel, can be much further off."}, "notes": ["The remaining notes are on the crystal's structure and ground state.", "The gap in r²SCAN is typically 20 to 30% too narrow, by our tests."], "values": {"largest_longitudinal_e_C_per_m2": null, "largest_longitudinal_d_pC_per_N": null, "largest_shear_d_pC_per_N": null, "size_of_hydrostatic_d_pC_per_N": null, "largest_longitudinal_g_mV_m_per_N": null, "largest_thickness_coupling_k2_percent": null, "largest_shear_thickness_coupling_k2_percent": null, "largest_clamped_film_e31f_C_per_m2": null, "largest_harvesting_figure_GPa": null, "e_C_per_m2": null, "d_pC_per_N": null}, "structure": {"cell": {"a": 6.682, "b": 8.31, "c": 4.726, "beta": 106.42}, "sites": [["Zn", "4b", 0, 0.1927, 0], ["As", "2a", 0.258, 0, 0.6182], ["P", "2a", 0.6954, 0, 0.4389], ["O", "2a", 0.0975, 0, 0.2756], ["O", "2a", 0.5096, 0, 0.5876], ["O", "2a", 0.8853, 0, 0.7164], ["O", "4b", 0.1893, 0.3481, 0.2607], ["O", "4b", 0.2527, 0.1678, 0.8145]], "relaxed_in": "r²SCAN", "starting_structure": "a calculated one from the Open Quantum Materials Database"}, "ground_state": {"method": "r²SCAN", "program": "dft", "energy_above_hull_meV_per_atom": 13, "magnetic_order": "none"}, "notes_on_the_results": {"notes": ["No reliable coefficients were found. A vibration at Γ is imaginary, at 35i cm⁻¹, so in r²SCAN the crystal would distort, unless zero-point motion or heat holds it. The response to a strain is given only at a minimum. That vibration's kinetic energy is 66% O and 31% Zn. Moving the atoms along the vibration at 35i cm⁻¹ would lower the space group to P1."]}, "run_times": {"this_property": ["r²SCAN DFPT Γ-point phonons, permittivity and Born charges with their ground state (11 atoms, 80 k-points, further k-points of its own for the field's response): 16 s on 16 vCPUs (AMD EPYC)."]}}